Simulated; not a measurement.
{"material": "amorphous SiO₂/largely crystalline HfO₂ with an oxide layer of 75% Tb and 25% Y", "family": "dipole layers between amorphous silica and largely crystalline hafnia", "design": {"dopant": "Tb", "codopant": "Y", "share": 25}, "added_cations_1e14_per_cm2": {"Tb": 5.44, "Y": 1.81}, "method": "Learned potentials made this structure. NEP89 quenched the two films, and PET-MAD relaxed them, and then, with every mass set to 25 u, melted the middle of the stack at 5000 K, held it at 3200 K for 4.5 ps, cooled it to 1400 K in 9 ps and then to 100 K, and relaxed it. r²SCAN in our DFT code at 500 eV (PAW, Γ point, dipole correction) then relaxed it for up to 12 steps, towards 0.12 eV/Å. Atoms tagged 0 stayed where the potentials put them, and those tagged 2 moved as one body. The undoped stacks' and crystalline oxides' values were calculated beforehand in our DFT code, with the same PAW files. A threshold shift is the vacuum step of a blank, which is the same stack with a layer of HfO₂, less this stack's. The learned potential is poor for open 4f shells, so it melted Y in place of Tb, and only the DFT relaxation tells the two apart. There Tb is trivalent, with its 4f electrons held in the core, so their levels are left out of the gap.", "check_against_measurements": "This method missed its check: for six elements, differences between mean shifts were 0.32 V off, where 0.25 was allowed and predicting no change gives 0.44. That supports a large change's direction, and not its size. The other quantities are unchecked. No measured shift was compared for Tb. Measured with Y alone, in other stacks: −0.14 V for 0.1 nm of its oxide, and −0.22 V for 0.7 nm (Zheng et al., IEEE Transactions on Electron Devices, 2022).", "limits": "There is no silicon channel, gate metal or fixed charge, and the layer was put at the interface by hand. The potentials have no explicit long-range electrostatics. PET-MAD's energies favour large dipoles more than r²SCAN's do, so it probably exaggerates differences between layers. The slab's free faces can set its gap. The melt's height is fixed by an assumed volume for each oxide, which the added thickness mostly repeats.", "note": "This is one small glass. Its step scatters from glass to glass by 0.6 to 1.2 V, depending on the layer, so only the mean of many is a prediction. A state's shares are as our DFT code divides it among the atoms, and another division would give other shares.", "caution": "Some of these results are doubtful; see the notes after them.", "zero_of_the_shifts": "The blank only adds HfO₂ to HfO₂, which should shift nothing, yet its vacuum step lies 0.26 ± 0.05 V from that of the stack with no layer, for an unknown cause. So the zero of these shifts is unsure by about that much, and those from the blank were mostly more negative than the measured ones.", "threshold_shift_of_all_cells_V": {"mean": -0.45, "standard_error": 0.07, "cells": 126, "mean_from_the_stack_with_no_layer": -0.193}, "r2SCAN": {"vacuum_step_hafnia_less_silica_eV": -0.814, "slab_gap_eV": 4.114, "highest_filled_state_shares": {"O": 0.96, "Si": 0.0, "Hf": 0.04, "Tb": 0.0, "Y": 0.0}, "lowest_empty_state_shares": {"O": 0.6, "Si": 0.01, "Hf": 0.25, "Tb": 0.12, "Y": 0.02}, "threshold_shift_V": -0.609, "largest_force_left_eV_per_angstrom": 0.297, "dopants": {"Tb": {"effective_coordination_number": 4.95, "oxygen_bond_angstrom": 2.251, "share_of_its_oxygens_on_Si": 0.41, "share_of_its_oxygens_on_Hf": 0.56}, "Y": {"effective_coordination_number": 5.28, "oxygen_bond_angstrom": 2.266, "share_of_its_oxygens_on_Si": 0.58, "share_of_its_oxygens_on_Hf": 0.25}}, "Si_O_Si_bridges": 42, "oxygens_on_one_Si": 12, "O_O_bonds": 0}, "structure_from_the_learned_potentials": {"cell_angstrom": [10.5, 10.5, 29.0], "elements": "O O Si O O O O O O Si Si O Si Si Si O O O Si O O O Si O O O Si Si O O Si O O O Si O Si O O Si O O O O O Si O Si O Si Si O O Si Si Si O O O O O Si O O O O Si Si O O O O Hf Hf O Hf O O Hf O Hf O O Hf Hf O Hf O Hf O O O O O O Hf O O O O O Hf O Hf O O Hf Hf O O Hf O O O O O O O O O Hf O O O O Hf O O Hf Hf Hf O O Hf O Hf Hf O O O O O Hf O O Tb O Y O Tb Tb O O O Tb O O O O Y O O Tb Tb", "tags": "10000100011111010100010000011110100100011101110110011100100100010010101011121212111122212122221111112211112121212221212212112212111122222222112211111111111111111111", "positions_angstrom": [[5.054, 4.19, 9.97], [2.27, 1.735, 8.257], [4.449, 5.534, 6.059], [8.019, 7.15, 5.067], [8.524, 3.012, 6.291], [10.11, 4.415, 10.901], [5.318, 6.712, 5.318], [0.569, 9.319, 8.507], [6.514, 10.289, 7.557], [2.906, 0.768, 9.425], [0.746, 7.04, 12.199], [6.136, 8.797, 9.918], [3.014, 9.014, 13.383], [0.913, 1.5, 11.549], [6.81, 8.898, 8.374], [10.436, 1.921, 10.321], [5.598, 1.404, 5.694], [8.344, 8.993, 8.938], [6.651, 0.181, 5.959], [6.735, 7.722, 7.265], [9.37, 0.597, 7.71], [4.064, 1.678, 12.963], [8.494, 4.187, 7.404], [1.124, 5.967, 8.182], [9.398, 8.479, 6.758], [2.342, 7.92, 7.036], [1.857, 1.486, 6.669], [9.495, 3.18, 10.031], [4.245, 1.182, 10.238], [1.206, 5.529, 12.676], [7.692, 2.956, 12.372], [7.057, 4.287, 8.104], [4.132, 5.054, 12.366], [2.818, 5.676, 5.965], [5.484, 4.293, 8.449], [2.552, 10.038, 14.494], [4.62, 2.615, 6.192], [8.17, 0.663, 5.522], [8.886, 5.684, 6.988], [6.884, 9.439, 11.349], [1.727, 8.191, 12.789], [6.534, 8.269, 12.477], [1.88, 10.378, 6.437], [3.273, 6.997, 9.853], [1.553, 2.95, 12.141], [1.889, 6.228, 9.632], [4.791, 5.529, 7.655], [1.121, 4.382, 11.503], [8.425, 9.738, 11.456], [1.972, 9.331, 7.671], [1.638, 6.504, 6.716], [8.09, 2.794, 10.773], [0.324, 0.749, 12.796], [5.397, 4.538, 11.494], [9.27, 1.555, 6.387], [6.573, 7.714, 5.645], [0.775, 7.004, 10.584], [0.367, 1.914, 6.11], [4.869, 4.063, 5.459], [7.747, 1.744, 13.482], [4.868, 2.918, 7.793], [9.285, 6.987, 6.105], [3.149, 9.836, 8.663], [6.086, 3.312, 12.277], [9.59, 3.572, 8.432], [6.321, 9.27, 5.172], [4.49, 0.688, 11.796], [9.541, 9.507, 8.014], [1.927, 0.574, 10.708], [3.066, 2.214, 5.872], [2.08, 4.726, 10.261], [0.346, 6.641, 5.714], [4.971, 4.674, 19.676], [8.391, 4.602, 19.725], [8.212, 9.426, 14.917], [3.131, 0.72, 22.396], [6.77, 0.562, 20.077], [8.381, 9.812, 21.917], [3.637, 0.284, 16.013], [6.63, 7.407, 23.931], [2.54, 3.542, 17.308], [8.198, 8.293, 19.116], [0.183, 7.726, 16.037], [6.687, 1.959, 15.178], [10.13, 5.968, 22.407], [3.127, 4.594, 23.881], [8.384, 3.303, 23.504], [3.073, 2.17, 15.848], [4.882, 8.555, 23.501], [2.041, 3.631, 19.517], [1.382, 7.084, 22.115], [4.879, 1.839, 22.11], [4.881, 7.086, 22.113], [3.129, 9.844, 23.864], [10.165, 0.644, 20.312], [8.503, 10.125, 19.769], [6.965, 1.537, 17.194], [9.15, 0.031, 17.89], [4.941, 8.36, 19.264], [7.002, 6.268, 14.787], [10.129, 7.406, 23.93], [3.131, 5.967, 22.407], [1.962, 7.614, 18.897], [1.459, 5.698, 19.64], [4.368, 0.406, 17.978], [1.319, 5.222, 17.737], [6.63, 5.97, 22.404], [5.751, 1.664, 18.701], [10.135, 2.154, 23.924], [5.576, 3.581, 15.264], [8.381, 8.558, 23.502], [4.318, 3.196, 18.37], [8.386, 4.562, 21.924], [1.385, 1.838, 22.105], [1.376, 9.81, 21.917], [6.614, 5.893, 20.249], [6.633, 9.85, 23.873], [5.464, 0.222, 15.216], [4.886, 9.811, 21.918], [10.136, 4.596, 23.882], [1.202, 1.861, 19.687], [3.131, 2.15, 23.931], [5.41, 5.622, 17.868], [2.867, 4.825, 15.766], [4.876, 4.56, 21.925], [4.88, 3.303, 23.506], [1.074, 2.026, 17.665], [6.631, 4.597, 23.875], [6.834, 5.012, 16.299], [6.459, 7.307, 18.663], [3.256, 9.248, 18.955], [3.38, 5.794, 20.288], [8.379, 7.087, 22.113], [10.133, 0.719, 22.397], [6.631, 2.157, 23.927], [1.381, 8.554, 23.502], [6.631, 0.721, 22.399], [3.133, 7.404, 23.933], [10.13, 9.848, 23.872], [8.382, 1.838, 22.111], [6.752, 7.927, 16.815], [2.672, 0.541, 19.994], [1.384, 3.303, 23.503], [1.381, 4.559, 21.922], [6.599, 3.366, 19.625], [2.01, 6.999, 16.57], [9.521, 3.068, 19.213], [4.579, 7.308, 11.52], [3.79, 9.654, 12.064], [7.957, 6.21, 12.821], [3.599, 3.57, 14.046], [6.062, 0.274, 11.757], [4.098, 7.909, 13.884], [3.02, 9.046, 16.97], [9.541, 9.657, 13.221], [6.336, 5.867, 11.389], [10.032, 5.773, 20.253], [8.074, 3.411, 15.955], [8.024, 5.496, 17.923], [8.952, 8.58, 16.818], [9.79, 7.428, 12.755], [8.448, 4.209, 12.998], [9.316, 2.147, 17.339], [6.195, 8.539, 14.786]]}, "structure_after_r2SCAN": {"cell_angstrom": [10.5, 10.5, 29.0], "elements": "O O Si O O O O O O Si Si O Si Si Si O O O Si O O O Si O O O Si Si O O Si O O O Si O Si O O Si O O O O O Si O Si O Si Si O O Si Si Si O O O O O Si O O O O Si Si O O O O Hf Hf O Hf O O Hf O Hf O O Hf Hf O Hf O Hf O O O O O O Hf O O O O O Hf O Hf O O Hf Hf O O Hf O O O O O O O O O Hf O O O O Hf O O Hf Hf Hf O O Hf O Hf Hf O O O O O Hf O O Tb O Y O Tb Tb O O O Tb O O O O Y O O Tb Tb", "tags": "10000100011111010100010000011110100100011101110110011100100100010010101011121212111122212122221111112211112121212221212212112212111122222222112211111111111111111111", "positions_angstrom": [[5.14, 4.097, 9.992], [2.27, 1.735, 8.257], [4.449, 5.534, 6.059], [8.019, 7.15, 5.067], [8.524, 3.012, 6.291], [10.14, 4.46, 10.778], [5.318, 6.712, 5.318], [0.569, 9.319, 8.507], [6.514, 10.289, 7.557], [2.865, 0.767, 9.439], [0.71, 7.02, 12.062], [6.129, 8.868, 9.889], [2.836, 9.16, 13.16], [0.796, 1.496, 11.498], [6.81, 8.898, 8.374], [10.378, 1.927, 10.24], [5.598, 1.404, 5.694], [8.346, 8.998, 8.941], [6.651, 0.181, 5.959], [6.735, 7.722, 7.265], [9.37, 0.597, 7.71], [4.386, 1.978, 12.893], [8.494, 4.187, 7.404], [1.124, 5.967, 8.182], [9.398, 8.479, 6.758], [2.342, 7.92, 7.036], [1.857, 1.486, 6.669], [9.454, 3.205, 10.011], [4.176, 1.299, 10.226], [1.302, 5.53, 12.547], [7.826, 3.167, 12.447], [7.057, 4.287, 8.104], [4.145, 5.292, 12.201], [2.818, 5.676, 5.965], [5.484, 4.293, 8.449], [2.141, 10.189, 14.141], [4.62, 2.615, 6.192], [8.17, 0.663, 5.522], [8.886, 5.684, 6.988], [6.942, 9.497, 11.324], [1.622, 8.299, 12.469], [6.381, 8.364, 12.371], [1.88, 10.378, 6.437], [3.25, 7.074, 9.739], [1.532, 2.957, 12.03], [1.917, 6.236, 9.574], [4.791, 5.529, 7.655], [1.131, 4.388, 11.351], [8.486, 9.616, 11.562], [1.972, 9.331, 7.671], [1.638, 6.504, 6.716], [8.074, 2.91, 10.824], [0.077, 0.887, 12.742], [5.446, 4.742, 11.427], [9.27, 1.555, 6.387], [6.573, 7.714, 5.645], [0.728, 6.94, 10.465], [0.367, 1.914, 6.11], [4.869, 4.063, 5.459], [7.589, 1.945, 13.495], [4.868, 2.918, 7.793], [9.285, 6.987, 6.105], [3.149, 9.836, 8.663], [6.288, 3.815, 12.458], [9.59, 3.572, 8.432], [6.321, 9.27, 5.172], [4.597, 0.858, 11.743], [9.541, 9.507, 8.014], [1.849, 0.563, 10.702], [3.066, 2.214, 5.872], [2.159, 4.725, 10.171], [0.346, 6.641, 5.714], [4.355, 4.94, 19.254], [7.782, 4.794, 19.298], [7.956, 9.555, 14.687], [2.5, 0.935, 21.96], [6.142, 0.83, 19.636], [7.75, 10.027, 21.481], [3.133, 0.533, 15.692], [5.998, 7.622, 23.494], [1.911, 3.78, 16.926], [7.65, 8.525, 18.827], [-0.204, 8.227, 15.445], [5.99, 2.279, 14.657], [9.499, 6.183, 21.971], [2.496, 4.809, 23.444], [7.753, 3.518, 23.067], [2.543, 2.422, 15.456], [4.251, 8.77, 23.065], [1.353, 3.869, 19.054], [0.751, 7.299, 21.678], [4.248, 2.054, 21.674], [4.25, 7.301, 21.676], [2.498, 10.059, 23.428], [9.535, 0.887, 19.884], [7.868, 10.393, 19.357], [6.307, 1.836, 16.712], [8.522, 0.228, 17.472], [4.347, 8.603, 18.873], [6.659, 6.507, 14.517], [9.498, 7.621, 23.494], [2.5, 6.182, 21.971], [1.337, 7.868, 18.472], [0.818, 5.94, 19.21], [3.765, 0.667, 17.64], [0.676, 5.503, 17.298], [5.999, 6.185, 21.968], [5.172, 1.95, 18.265], [9.504, 2.369, 23.487], [4.946, 3.952, 15.012], [7.75, 8.773, 23.066], [3.681, 3.462, 17.973], [7.755, 4.777, 21.488], [0.754, 2.053, 21.669], [0.745, 10.025, 21.48], [6.006, 6.119, 19.851], [6.002, 10.065, 23.437], [4.956, 0.413, 14.937], [4.255, 10.026, 21.482], [9.504, 4.811, 23.445], [0.55, 2.078, 19.237], [2.5, 2.365, 23.494], [4.803, 5.938, 17.497], [2.32, 5.124, 15.444], [4.245, 4.775, 21.488], [4.249, 3.518, 23.069], [0.484, 2.219, 17.212], [6.0, 4.812, 23.439], [6.259, 5.28, 15.977], [5.903, 7.566, 18.332], [2.669, 9.499, 18.59], [2.733, 6.009, 19.842], [7.748, 7.302, 21.677], [9.502, 0.934, 21.961], [6.0, 2.372, 23.49], [0.75, 8.769, 23.065], [6.0, 0.936, 21.962], [2.502, 7.619, 23.497], [9.499, 10.063, 23.436], [7.751, 2.053, 21.674], [6.304, 8.206, 16.525], [2.028, 0.783, 19.574], [0.752, 3.518, 23.067], [0.75, 4.774, 21.486], [5.986, 3.629, 19.182], [1.526, 7.266, 16.187], [8.854, 3.266, 18.655], [4.558, 7.47, 11.378], [3.811, 9.887, 12.038], [7.849, 6.28, 12.735], [3.112, 3.963, 13.796], [6.142, 0.385, 11.633], [3.84, 8.029, 13.718], [2.482, 9.296, 16.615], [9.716, 9.509, 13.412], [6.332, 6.068, 11.107], [9.407, 5.981, 19.823], [7.431, 3.734, 15.567], [7.448, 5.831, 17.589], [8.523, 8.704, 16.585], [9.783, 7.311, 12.692], [8.758, 4.34, 12.988], [8.689, 2.317, 16.747], [5.892, 8.851, 14.526]]}, "notes_on_the_results": {"known_limit": "Where our DFT code holds a lanthanide's 4f shell in the core, it uses pslibrary's PAW files with an added f projector. That projector was set by agreement with VASP, so a repeat in VASP isn't wholly independent. "}, "run_times": ["melt and quench of 2 cells with the learned potential PET-MAD, 64 runs (164 atoms): 2,499 to 4,549 s each on 4 vCPUs (AMD EPYC, Intel Xeon).", "r²SCAN relaxation in our DFT code, 127 runs (164 atoms): 147 to 1,082 s each on 16 vCPUs (AMD EPYC, Intel Xeon).", "HSE06 single point in our DFT code, 4 runs (164 atoms): 562 to 1,181 s each on 16 vCPUs (AMD EPYC, Intel Xeon)."]}